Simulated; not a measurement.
{"formula": "TiAl", "space_group": "Pmma", "property": "phonon-limited electrical resistivity", "method": {"name": "An attempt at harmonic phonons and their coupling to the electrons by linear response in r²SCAN, without spin–orbit coupling, and then at the Boltzmann equation, whose result our own script scales to the converged plasma energy", "program": "dft", "known_error": "In our tests it gave 0.35 to 1.6 times the measured resistivities of 37 compounds, and typically 0.85 times."}, "notes": ["By Drude's formula, the resistivity is scaled from the plasma energy on the Fermi surface's mesh to the converged one. The mean free path isn't scaled, and its change with the mesh isn't given. With an eighth of the points on the mesh for the Fermi surface, the resistivity comes out within 1%, and the wire's differs by under 1%. The full mesh's density of states is within 3% of the converged one. The phonons' own mesh wasn't refined. At q = (0.5, 0, 0), q = (0.5, 0, 0.5), q = (0.5, 0.5, 0) and q = (0.5, 0.5, 0.5) in the reciprocal axes of the cell that is given, where a distortion would double the primitive cell, the phonons are merely interpolated, so an instability there could be missed.", "Spin fluctuations are left out, and if they are strong here they would add to the resistivity.", "The remaining notes are on the crystal's structure and ground state.", "r²SCAN can give a metal moments that are too large, or that the real one lacks, and can choose the wrong order."], "caution": "Some of these results are doubtful; see the notes after them.", "structure": {"cell": {"a": 4.564, "b": 2.884, "c": 4.914}, "sites": [["Ti", "2e", 0.25, 0, 0.162], ["Al", "2f", 0.25, 0.5, 0.659]], "relaxed_in": "r²SCAN", "starting_structure": "a calculated one from the Open Quantum Materials Database"}, "values": {"resistivity_300K_microohm_cm": null}, "ground_state": {"method": "r²SCAN", "program": "dft", "energy_above_hull_meV_per_atom": 27, "magnetic_order": "antiferromagnetic"}, "notes_on_the_results": {"notes": ["No value is given. The ground state has moments, which a run in PBEsol didn't keep, and this calculation is of the crystal without them.", "The run's numbers follow all the same. They may be far off.", "The DFT code relaxed the crystal again in r²SCAN, where its volume is 0.9% smaller and its cell's proportions change by 2%. Linear response gave its harmonic phonons and their coupling to the electrons, on a mesh that stands for a supercell 11 Å wide. The electrons' smearing of 0.4 eV, with which the phonons were calculated, can hide a weak charge-density wave. For the sums over the Fermi surface, the phonons and their coupling were interpolated onto a much denser mesh.", "By the Boltzmann equation, phonons give a perfect crystal 29.5 μΩ cm at 300 K, as the inverse of its mean conductivity. It is 16.8 along a, 54.4 along b and 41.9 along c.", "Carriers, in r²SCAN: a plasma energy of 3.70 eV, 0.82 states per eV per atom at the Fermi level, and a root mean square speed of 0.32 × 10⁶ m/s. The plasma energy is a root mean square over directions. It is 4.88 along a, 2.75 along b and 3.12 along c.", "Scattering: λ = 0.34, and λ_tr = 0.37 with each collision counted by how much it turns the current. Half of λ_tr comes from phonons under 23.2 meV. The lifetime, by Drude's formula, is 12.1 fs.", "In μΩ cm, the resistivity is 1207 λ_tr over the square of the plasma energy in eV, times 0.92 for how fully 300 K excites the phonons, and times 0.99 for the rest: the current favours the states that scatter least, and the bands change within kT of the Fermi level. With only the temperature and the phonons' excitation changed, as in Ziman's formula, it rises by 0.390% per K at 300 K, and falls to 3.11 μΩ cm at 77 K, where that formula errs high. Half of the resistivity at 77 K comes from phonons under 19.5 meV.", "The mean free path, weighted by the current, is 4.71 nm. A square wire 8 nm wide along a, the best of three directions at right angles, would have 22.5 μΩ cm, if its walls scatter every electron diffusely. Wires in other directions may differ: in our two tests on cubic metals, they gave up to 7% more in NiAl, and about twice as much in ReO₃.", "The remaining notes are on the crystal's structure and ground state.", "The crystal lies 27 meV per atom above another structure of this formula, one from the Materials Project in space group P4/mmm."]}, "run_times": {"this_property": ["r²SCAN single point (4 atoms, 144 k-points): 4 s on 4 vCPUs (Intel Xeon).", "r²SCAN relaxation (4 atoms, 600 k-points, 6 steps): 21 s on 4 vCPUs (Intel Xeon).", "r²SCAN relaxation (4 atoms, 3,200 k-points, 4 steps): 12 s on 16 vCPUs (Intel Xeon).", "r²SCAN DFPT electron–phonon coupling with its ground state, Boltzmann resistivity and Eliashberg equations (4 atoms, 648 k-points, 24-point q-mesh, 12,288-point fine k- and q-mesh): 23 min on 16 vCPUs (Intel Xeon).", "Together these used 6.2 vCPU-hours."]}}